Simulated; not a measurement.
{"formula": "La3CuSiSe7", "space_group": "P6_3", "property": "point defect", "of": {"defect": "Si on Cu's site"}, "method": {"name": "HSE06 supercell at one k-point, with the atoms held where r²SCAN+rVV10 left them after a search in PBEsol, and corrected for its size", "program": "VASP 6.6.1, with our DFT code for the band gap and the permittivities, and pydefect 0.10.1 for the correction"}, "notes": ["Charges from +3 to −1 were calculated, in a supercell of 48 atoms whose images lie 10.7 Å apart. There, at one mean-value k-point, away from Γ, VASP relaxed 18 defect structures with PBEsol, and then, with r²SCAN+rVV10, the best at each charge that the defect held. A relaxation stops, often at its first step in the second functional, once it is predicted to gain under 4 meV more in the first or 8 meV in the second, and that gain is counted. One that runs out of steps may have up to 50 meV left. The size correction (after Kumagai and Oba) uses a static permittivity of 14.6 to 15.7 by axis.", "Only the nearest neighbours are listed, so longer bonds may be left out.", "The remaining notes are on the crystal's structure and ground state.", "r²SCAN+rVV10 puts Cu's and Ag's filled d levels too high, so such a compound's gap is typically 0.6 to 1.1 eV too narrow, and can close."], "caution": "Some of these results are doubtful; see the notes after them.", "structure": {"cell": {"a": 10.713, "c": 6.099}, "sites": [["La", "6c", 0.1281, 0.3565, 0], ["Cu", "2a", 0, 0, 0.4748], ["Si", "2b", "1/3", "2/3", 0.5874], ["Se", "2b", "1/3", "2/3", 0.2191], ["Se", "6c", 0.0899, 0.2516, 0.4855], ["Se", "6c", 0.1079, 0.5837, 0.7292]], "relaxed_in": "r²SCAN+rVV10", "starting_structure": "a calculated one from the Materials Project"}, "values": {"host_band_gap_eV": 2.27, "stable_charges": null, "transition_levels": [{"charges": "+3/+2", "above_valence_band_eV": 0.35, "below_conduction_band_eV": 1.92}, {"charges": "+2/+1", "above_valence_band_eV": 0.95, "below_conduction_band_eV": 1.32}, {"charges": "+1/-1", "above_valence_band_eV": null, "below_conduction_band_eV": null}]}, "ground_state": {"method": "r²SCAN+rVV10", "program": "our DFT code", "energy_above_hull_meV_per_atom": 0, "magnetic_order": "none"}, "notes_on_the_results": {"notes": ["VASP then ran HSE06 on five of the defect's structures and on the perfect cell, with the atoms held. Those are the states that were stable in r²SCAN or might become so, and the hybrid hasn't tested any other charge. The valence-band top is the perfect cell's highest level, moved by r²SCAN's step from its k-point to the true top, and the gap of 2.3 eV is HSE06's by our DFT code.", "As the Fermi level rises through the gap, the defect's charge seems to go from +3 to +2, then +1, then −1. (+3/+2) lies 0.35 eV above the valence-band top and 1.92 eV below the conduction-band bottom. (+2/+1) lies 0.95 eV above the valence-band top and 1.32 eV below the conduction-band bottom. (+1/−1) isn't settled: at a charge of 0, its electron might trap itself in so polar a crystal, and no distortion that would trap it was calculated. Whatever that state's energy, the charges +1 and −1 cross 2.11 eV above the valence-band top and 0.16 eV below the conduction-band bottom, so the donor level is at least that deep. The charge of −1 may not be stable at all, since the state at a charge of 0 may lie lower.", "Counting from the valence-band top, the study from r²SCAN+rVV10's energies, in the same gap, has (+3/+2) at 0.38 eV; (+2/+1) at 0.97 eV; (+1/−1) unsettled at 2.00 eV.", "At a charge of +3, it has 3 Se at 2.31 Å and 1 Cu at 2.33 Å, where Cu had 3 Se at 2.37 Å, and lies 0.9 Å off the site. At a charge of +2, with one unpaired electron and 56% of the atoms' spin on one Cu and one Si, it has 1 Cu at 2.31 Å and 3 Se at 2.36 Å, where Cu had 3 Se at 2.37 Å, and lies 0.8 Å off the site. At a charge of +1, it has 1 Cu at 2.29 Å and 3 Se at 2.46 Å, where Cu had 3 Se at 2.37 Å, and lies 0.8 Å off the site. At a charge of −1, it has 2 Cu at 2.35 Å, 2 Se at 2.45 to 2.47 Å and 1 La at 3.05 Å, where Cu had 3 Se at 2.37 Å (of which 1 Se is now 3.14 Å away), and 2 Cu atoms have moved 0.7 to 0.8 Å towards the defect's site.", "Much of the conduction-band bottom lies on La, whose 4f levels r²SCAN+rVV10 misplaces, so the defect's levels are less sure than usual.", "These further numbers aren't settled. By HSE06's own states, at +3, +2, +1, 0 and −1, (+1/0) lies 0.09 eV inside the conduction band. The energy of so spread an electron depends on the cell. At its one k-point, the perfect crystal's lowest empty level lies 0.39 eV above the conduction-band bottom, and the electron gains up to 0.11 eV by exchange with itself."], "on_the_method": {"known_error": "This sort of defect wasn't checked systematically, but donors' levels deeper than 0.1 eV were 0.3 eV from measured ones on average, and anion vacancies' 0.5 eV."}}, "run_times": {"this_property": ["Our DFT code, r²SCAN single point (24 atoms, 36 k-points): 43 s on 4 vCPUs (AMD EPYC).", "Our DFT code, r²SCAN single point (24 atoms, 96 k-points): 17 s on 16 vCPUs (AMD EPYC).", "Our DFT code, r²SCAN single point with band energies, 2 runs (24 atoms, 36 k-points): 35 s (bands at 37 k-points) and 36 s (bands at 27 k-points) on 16 vCPUs (AMD EPYC).", "Our DFT code, HSE06 single point with band energies (24 atoms, 36 k-points, bands at 3 k-points): 6.8 min on 32 vCPUs (AMD EPYC).", "Our DFT code, r²SCAN single point with band energies (24 atoms, 45 k-points, bands at 4 k-points): 44 s on 4 vCPUs (AMD EPYC).", "Our DFT code, r²SCAN DFPT Γ-point phonons, permittivity and Born charges with their ground state (24 atoms, 45 k-points, further k-points of its own for the field's response): 3.4 min on 16 vCPUs (AMD EPYC).", "pydefect, finite-size charge corrections, 23 runs: 2 to 3 s each on 4 vCPUs (AMD EPYC), summing to 49 s.", "Its runs, timed or not, include those on the perfect crystal, and the semilocal search for the defect's structures."]}}